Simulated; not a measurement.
{"formula": "LiBF4·H2O", "space_group": "Pnna", "property": "lattice thermal conductivity", "of": {"temperature_K": 300}, "method": {"name": "harmonic phonons by finite displacements in r²SCAN", "program": "Our DFT code for the forces and phonopy 4.13 for the interpolation, with our own scripts for the force constants and sums", "known_error": "In our tests of r²SCAN, 11 of 136 crystals with a measured structure had an imaginary mode, and in 7 crystals whose lowest mode was at 20i to 73i cm⁻¹, VASP's lay within 9 cm⁻¹ of it."}, "notes": ["The remaining notes are on the crystal's structure and ground state.", "The gap in r²SCAN is typically 20 to 30% too narrow, by our tests."], "caution": "Some of these results are doubtful; see the notes after them.", "structure": {"cell": {"a": 10.081, "b": 13.215, "c": 5.045}, "sites": [["Li", "4c", 0.25, 0, 0.0344], ["Li", "4d", 0.1315, 0.25, 0.25], ["H", "8e", 0.0314, 0.0999, 0.0305], ["H", "8e", 0.1234, 0.1465, 0.8222], ["B", "8e", 0.1284, 0.6252, 0.982], ["O", "8e", 0.1213, 0.1239, 0.0046], ["F", "8e", 0.0144, 0.6854, 0.9909], ["F", "8e", 0.127, 0.5573, 0.1945], ["F", "8e", 0.1302, 0.5713, 0.7416], ["F", "8e", 0.2419, 0.6862, 0.9959]], "relaxed_in": "r²SCAN", "starting_structure": "a calculated one from the Materials Project"}, "values": {"conductivity_W_per_m_K": null}, "ground_state": {"method": "r²SCAN", "program": "our DFT code", "energy_above_hull_meV_per_atom": 0, "magnetic_order": "none"}, "notes_on_the_results": {"notes": ["No conductivity was calculated, since the Boltzmann equation needs every phonon to be real.", "There are imaginary modes at 2 of the 8 wavevectors that were calculated. The lowest calculated mode is 22i cm⁻¹ at Γ. It has 91% of its kinetic energy on F. F moves furthest. So the crystal would probably distort at 0 K, unless zero-point motion prevents it. Heat can make such a structure stable, which harmonic phonons can't show."]}, "run_times": {"this_property": ["Our DFT code, r²SCAN single point, 252 runs: from 13 s (72 atoms, 32 k-points) to 2.2 min (144 atoms, 16 k-points) on 16 vCPUs, summing to 3.8 h.", "Our DFT code, r²SCAN DFPT permittivity and Born charges with their ground state (72 atoms, 16 k-points, further k-points of its own for the field's response): 40 s on 16 vCPUs (AMD EPYC).", "phonopy, phonon spectrum and thermal properties from given force constants (72 atoms): 24 s on 4 vCPUs (AMD EPYC).", "phonopy, phonon density of states from given force constants (72 atoms): 5 s on 4 vCPUs (AMD EPYC).", "Together these used 61 vCPU-hours."]}}